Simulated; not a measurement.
{"material": "amorphous SiO₂/largely crystalline HfO₂ with an oxide layer of 75% Ba and 25% Pb", "family": "dipole layers between amorphous silica and largely crystalline hafnia", "design": {"dopant": "Pb", "codopant": "Ba", "share": 75}, "added_cations_1e14_per_cm2": {"Ba": 5.44, "Pb": 1.81}, "method": "Learned potentials made this structure. NEP89 quenched the two films, and PET-MAD relaxed them, and then, with every mass set to 25 u, melted the middle of the stack at 5000 K, held it at 3200 K for 4.5 ps, cooled it to 1400 K in 9 ps and then to 100 K, and relaxed it. r²SCAN at 500 eV (PAW, Γ point, dipole correction) then relaxed it for up to 12 steps, towards 0.12 eV/Å. Atoms tagged 0 stayed where the potentials put them, and those tagged 2 moved as one body. The undoped stacks' and crystalline oxides' values were calculated beforehand in the DFT code, with the same PAW files. A threshold shift is the vacuum step of a blank, which is the same stack with a layer of HfO₂, less this stack's.", "check_against_measurements": "This method missed its check: for six elements, differences between mean shifts were 0.32 V off, where 0.25 was allowed and predicting no change gives 0.44. That supports a large change's direction, and not its size. The other quantities are unchecked. No measured shift was compared for Ba. No measured shift was compared for Pb.", "limits": "There is no silicon channel, gate metal or fixed charge, and the layer was put at the interface by hand. The potentials have no explicit long-range electrostatics. PET-MAD's energies favour large dipoles more than r²SCAN's do, so it probably exaggerates differences between layers. The slab's free faces can set its gap. The melt's height is fixed by an assumed volume for each oxide, which the added thickness mostly repeats.", "note": "This is one small glass. Its step scatters from glass to glass by 0.6 to 1.2 V, depending on the layer, so only the mean of many is a prediction. A state's shares are as the DFT code divides it among the atoms, and another division would give other shares.", "zero_of_the_shifts": "The blank only adds HfO₂ to HfO₂, which should shift nothing, yet its vacuum step lies 0.26 ± 0.05 V from that of the stack with no layer, for an unknown cause. So the zero of these shifts is unsure by about that much, and those from the blank were mostly more negative than the measured ones.", "threshold_shift_of_all_cells_V": {"mean": -1.368, "standard_error": 0.085, "cells": 128, "mean_from_the_stack_with_no_layer": -1.103}, "r2SCAN": {"vacuum_step_hafnia_less_silica_eV": -1.438, "slab_gap_eV": 3.928, "highest_filled_state_shares": {"O": 0.94, "Si": 0.0, "Hf": 0.04, "Ba": 0.01, "Pb": 0.01}, "lowest_empty_state_shares": {"O": 0.4, "Si": 0.0, "Hf": 0.6, "Ba": 0.0, "Pb": 0.0}, "threshold_shift_V": -0.507, "largest_force_left_eV_per_angstrom": 0.055, "dopants": {"Ba": {"effective_coordination_number": 5.22, "oxygen_bond_angstrom": 2.692, "share_of_its_oxygens_on_Si": 0.52, "share_of_its_oxygens_on_Hf": 0.48}, "Pb": {"effective_coordination_number": 2.96, "oxygen_bond_angstrom": 2.251, "share_of_its_oxygens_on_Si": 0.33, "share_of_its_oxygens_on_Hf": 0.67}}, "Si_O_Si_bridges": 43, "oxygens_on_one_Si": 10, "O_O_bonds": 0}, "structure_from_the_learned_potentials": {"cell_angstrom": [10.5, 10.5, 30.0], "elements": "O O O O O Si Si O Si Si Si Si O O O O O O Si O O O Si O Si Si O Si Si O O O O O O Si O O O O Si O O O O Si Si Si O O O Si Si Si O O O O O O O Si O O O Si O O Si Si O O Hf Hf O Hf Hf O Hf O O O O O Hf O O O O Hf O O Hf Hf Hf Hf Hf O Hf O O Hf Hf O O O O O O O O Hf O O Hf O Hf O O O O O Hf O O Hf O O O O O Hf O O O O Hf O Hf O O O Hf O Ba Pb Ba O O Ba O Ba O O O Pb O Ba O Ba", "tags": "1110001010101101001111000100110001011100111010110101001111011100011100002121211222111211111221211111222121112222222222212111111221222111211212221111111111111111", "positions_angstrom": [[6.177, 9.905, 10.716], [1.634, 7.758, 10.171], [9.686, 8.565, 12.774], [3.056, 2.138, 5.39], [9.836, 2.84, 7.683], [6.588, 8.017, 8.64], [7.802, 8.198, 17.302], [6.633, 6.939, 7.435], [3.014, 8.239, 9.505], [5.746, 5.693, 6.947], [5.531, 3.216, 11.599], [9.728, 3.36, 6.128], [9.33, 9.716, 10.463], [2.858, 1.279, 13.814], [7.892, 8.933, 8.485], [2.515, 0.539, 11.358], [4.562, 0.267, 6.557], [6.863, 2.815, 7.623], [5.634, 8.37, 11.126], [1.407, 2.76, 12.169], [6.514, 1.917, 11.946], [6.414, 7.371, 10.09], [1.737, 2.535, 6.224], [1.404, 1.349, 7.3], [3.181, 6.99, 6.803], [0.351, 7.006, 9.519], [0.522, 5.616, 8.632], [4.098, 9.515, 7.424], [9.306, 9.934, 12.033], [2.684, 9.211, 13.16], [2.936, 9.624, 8.576], [5.341, 8.984, 8.313], [10.031, 4.957, 6.254], [10.422, 0.644, 12.243], [1.696, 6.51, 6.402], [1.114, 1.373, 11.33], [3.517, 6.98, 14.334], [1.222, 6.936, 12.895], [3.284, 7.019, 8.438], [5.412, 4.876, 8.309], [3.3, 0.102, 12.746], [0.56, 1.658, 9.833], [6.358, 4.425, 12.188], [1.871, 3.975, 6.992], [4.05, 3.08, 12.283], [6.883, 3.196, 6.028], [10.136, 6.993, 12.459], [2.725, 2.851, 13.218], [3.531, 8.483, 6.301], [1.366, 8.25, 15.173], [0.426, 2.668, 5.268], [2.229, 7.812, 13.881], [5.512, 3.273, 8.423], [0.095, 1.511, 8.255], [10.287, 8.19, 8.537], [6.011, 8.101, 12.619], [9.964, 6.677, 10.838], [9.319, 5.906, 13.283], [6.562, 4.777, 5.899], [4.925, 0.143, 12.806], [7.882, 10.479, 12.629], [9.308, 9.433, 8.886], [9.449, 0.382, 8.158], [4.343, 6.039, 6.223], [8.344, 2.953, 5.42], [6.367, 0.311, 12.023], [5.389, 2.974, 9.99], [4.051, 8.329, 10.732], [0.892, 5.282, 7.094], [4.426, 1.811, 6.181], [4.299, 2.592, 7.604], [5.72, 2.302, 5.333], [7.403, 1.776, 24.302], [0.367, 3.206, 20.628], [2.15, 0.633, 24.721], [0.371, 8.264, 20.64], [3.902, 1.783, 24.302], [5.644, 6.866, 21.176], [9.0, 0.194, 19.334], [2.147, 5.886, 24.729], [0.399, 3.036, 22.723], [9.15, 8.326, 24.671], [5.656, 3.653, 20.89], [0.361, 9.695, 19.143], [3.77, 2.947, 20.519], [5.654, 0.632, 24.725], [6.625, 2.389, 16.229], [0.391, 4.546, 19.11], [5.346, 10.396, 17.154], [7.55, 2.928, 20.539], [1.825, 1.848, 20.213], [0.397, 5.562, 22.915], [3.897, 7.036, 24.299], [2.289, 0.123, 19.287], [9.15, 9.694, 23.193], [8.476, 2.835, 16.754], [7.343, 7.744, 20.653], [4.222, 1.238, 19.562], [9.06, 5.527, 18.693], [2.149, 9.48, 21.109], [9.147, 5.884, 24.732], [0.399, 1.779, 24.302], [5.651, 9.697, 23.196], [7.232, 6.215, 19.288], [5.649, 5.888, 24.729], [3.837, 9.204, 19.13], [7.447, 9.001, 18.835], [2.2, 4.249, 21.086], [7.402, 0.311, 22.904], [5.649, 3.075, 24.676], [9.151, 3.071, 24.685], [2.149, 9.7, 23.193], [2.146, 8.328, 24.665], [0.399, 8.288, 22.712], [7.4, 7.033, 24.302], [0.399, 0.314, 22.907], [9.149, 4.443, 23.21], [7.409, 3.034, 22.723], [5.646, 8.329, 24.671], [9.392, 2.457, 15.053], [3.9, 8.288, 22.713], [9.086, 4.233, 21.105], [2.321, 5.478, 19.033], [1.975, 7.012, 20.372], [4.126, 6.543, 19.024], [5.609, 10.351, 19.105], [9.094, 4.741, 16.803], [7.404, 8.283, 22.715], [3.899, 5.561, 22.916], [2.264, 0.406, 17.357], [3.903, 0.314, 22.909], [5.65, 4.449, 23.207], [2.152, 3.074, 24.677], [5.726, 9.354, 20.951], [9.434, 1.745, 20.507], [9.361, 1.291, 17.718], [0.398, 7.035, 24.299], [9.083, 7.262, 17.585], [3.995, 7.837, 20.644], [9.148, 0.628, 24.723], [9.061, 9.43, 21.068], [7.402, 5.56, 22.915], [2.147, 4.447, 23.206], [3.902, 3.036, 22.72], [3.884, 2.292, 16.566], [5.733, 5.44, 17.948], [3.53, 8.188, 16.741], [8.266, 9.464, 16.393], [2.565, 3.751, 14.493], [0.636, 5.426, 15.349], [7.901, 3.711, 18.762], [0.202, 0.01, 15.732], [3.534, 3.848, 18.761], [9.397, 6.95, 20.33], [6.456, 7.448, 16.766], [6.653, 0.207, 15.426], [1.985, 6.131, 17.303], [5.959, 6.209, 14.034], [7.112, 1.112, 19.655], [8.829, 3.38, 12.784]]}, "structure_after_r2SCAN": {"cell_angstrom": [10.5, 10.5, 30.0], "elements": "O O O O O Si Si O Si Si Si Si O O O O O O Si O O O Si O Si Si O Si Si O O O O O O Si O O O O Si O O O O Si Si Si O O O Si Si Si O O O O O O O Si O O O Si O O Si Si O O Hf Hf O Hf Hf O Hf O O O O O Hf O O O O Hf O O Hf Hf Hf Hf Hf O Hf O O Hf Hf O O O O O O O O Hf O O Hf O Hf O O O O O Hf O O Hf O O O O O Hf O O O O Hf O Hf O O O Hf O Ba Pb Ba O O Ba O Ba O O O Pb O Ba O Ba", "tags": "1110001010101101001111000100110001011100111010110101001111011100011100002121211222111211111221211111222121112222222222212111111221222111211212221111111111111111", "positions_angstrom": [[6.195, 9.819, 10.733], [1.623, 7.76, 10.165], [9.662, 8.507, 12.772], [3.056, 2.138, 5.39], [9.836, 2.84, 7.683], [6.588, 8.017, 8.64], [7.536, 8.12, 17.362], [6.633, 6.939, 7.435], [3.007, 8.235, 9.504], [5.746, 5.693, 6.947], [5.502, 3.15, 11.614], [9.728, 3.36, 6.128], [9.322, 9.686, 10.463], [2.846, 1.184, 13.822], [7.892, 8.933, 8.485], [2.463, 0.437, 11.365], [4.562, 0.267, 6.557], [6.863, 2.815, 7.623], [5.627, 8.294, 11.135], [1.398, 2.686, 12.194], [6.481, 1.839, 11.926], [6.408, 7.33, 10.071], [1.737, 2.535, 6.224], [1.404, 1.349, 7.3], [3.181, 6.99, 6.803], [0.342, 7.005, 9.516], [0.522, 5.616, 8.632], [4.098, 9.515, 7.424], [9.282, 9.881, 12.038], [2.692, 9.106, 13.18], [2.936, 9.624, 8.576], [5.341, 8.984, 8.313], [10.031, 4.957, 6.254], [10.386, 0.6, 12.25], [1.696, 6.51, 6.402], [1.088, 1.315, 11.342], [3.411, 6.877, 14.414], [1.196, 6.866, 12.868], [3.284, 7.019, 8.438], [5.412, 4.876, 8.309], [3.265, 0.008, 12.748], [0.554, 1.635, 9.839], [6.325, 4.34, 12.251], [1.871, 3.975, 6.992], [4.025, 2.991, 12.299], [6.883, 3.196, 6.028], [10.109, 6.934, 12.445], [2.707, 2.758, 13.249], [3.531, 8.483, 6.301], [1.248, 8.182, 15.146], [0.426, 2.668, 5.268], [2.162, 7.733, 13.894], [5.512, 3.273, 8.423], [0.095, 1.511, 8.255], [10.288, 8.188, 8.524], [5.962, 7.985, 12.628], [9.941, 6.668, 10.82], [9.302, 5.834, 13.266], [6.562, 4.777, 5.899], [4.889, 0.056, 12.773], [7.858, 10.413, 12.647], [9.308, 9.429, 8.883], [9.449, 0.382, 8.158], [4.343, 6.039, 6.223], [8.344, 2.953, 5.42], [6.347, 0.237, 12.034], [5.382, 2.971, 9.993], [4.046, 8.294, 10.726], [0.892, 5.282, 7.094], [4.426, 1.811, 6.181], [4.299, 2.592, 7.604], [5.72, 2.302, 5.333], [7.166, 1.662, 24.384], [0.137, 3.121, 20.715], [1.914, 0.519, 24.803], [0.145, 8.18, 20.724], [3.666, 1.669, 24.384], [5.42, 6.777, 21.243], [8.767, 0.113, 19.429], [1.91, 5.772, 24.811], [0.163, 2.922, 22.805], [8.914, 8.212, 24.753], [5.421, 3.556, 20.958], [0.128, 9.614, 19.232], [3.528, 2.869, 20.586], [5.418, 0.519, 24.807], [6.432, 2.325, 16.294], [0.165, 4.451, 19.196], [5.139, 10.361, 17.228], [7.32, 2.855, 20.601], [1.592, 1.77, 20.272], [0.161, 5.448, 22.997], [3.661, 6.922, 24.381], [2.06, 0.039, 19.362], [8.914, 9.58, 23.274], [8.294, 2.734, 16.804], [7.119, 7.651, 20.725], [3.987, 1.162, 19.627], [8.849, 5.44, 18.727], [1.918, 9.398, 21.186], [8.911, 5.77, 24.814], [0.163, 1.665, 24.384], [5.415, 9.584, 23.278], [7.015, 6.118, 19.361], [5.413, 5.775, 24.81], [3.613, 9.126, 19.204], [7.205, 8.911, 18.894], [1.963, 4.161, 21.171], [7.166, 0.197, 22.986], [5.413, 2.961, 24.758], [8.914, 2.957, 24.766], [1.913, 9.586, 23.275], [1.91, 8.214, 24.747], [0.162, 8.174, 22.794], [7.164, 6.92, 24.383], [0.162, 0.201, 22.988], [8.913, 4.33, 23.292], [7.173, 2.92, 22.805], [5.41, 8.215, 24.753], [9.173, 2.267, 15.108], [3.664, 8.174, 22.795], [8.854, 4.139, 21.19], [2.07, 5.418, 19.12], [1.749, 6.926, 20.481], [3.888, 6.462, 19.1], [5.377, 10.275, 19.182], [8.977, 4.619, 16.847], [7.168, 8.169, 22.797], [3.662, 5.447, 22.998], [2.03, 0.302, 17.435], [3.667, 0.2, 22.991], [5.413, 4.335, 23.289], [1.915, 2.96, 24.758], [5.499, 9.255, 21.018], [9.205, 1.66, 20.579], [9.12, 1.176, 17.794], [0.162, 6.922, 24.38], [8.807, 7.16, 17.613], [3.774, 7.753, 20.722], [8.912, 0.514, 24.804], [8.819, 9.325, 21.147], [7.165, 5.446, 22.997], [1.91, 4.333, 23.287], [3.665, 2.922, 22.802], [3.677, 2.195, 16.679], [5.504, 5.352, 18.038], [3.338, 8.122, 16.806], [7.998, 9.365, 16.427], [2.517, 3.651, 14.53], [0.529, 5.368, 15.373], [7.688, 3.631, 18.816], [-0.05, -0.158, 15.828], [3.279, 3.776, 18.837], [9.193, 6.865, 20.358], [6.183, 7.367, 16.847], [6.432, 0.171, 15.467], [1.678, 6.135, 17.427], [5.841, 6.122, 14.097], [6.872, 1.027, 19.753], [8.761, 3.287, 12.824]]}, "run_times": ["melt and quench of 2 cells with the learned potential PET-MAD, 64 runs (160 atoms): 2,989 to 5,808 s each on 4 vCPUs (AMD EPYC, Intel Xeon).", "r²SCAN relaxation, 128 runs (160 atoms): 133 to 1,210 s each on 16 vCPUs (AMD EPYC, Intel Xeon).", "HSE06 single point, 4 runs (160 atoms): 426 to 1,100 s each on 16 vCPUs (AMD EPYC, Intel Xeon)."]}